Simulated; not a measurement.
{"formula": "VPd6Pt2", "space_group": "Fmmm", "property": "electric field gradients and quadrupole couplings", "method": {"name": "r²SCAN", "program": "our DFT code", "known_error": "These runs use's own PAW data, which differ from the ground state's."}, "notes": ["The gradients are for atoms at rest. Vzz is the tensor's principal value of largest size. A coupling is the size of eQVzz/h, for the isotope's tabulated quadrupole moment Q (Stone, IAEA, INDC(NDS)-0833, 2021). A site's number counts its element's sites in the structure's order.", "Spin–orbit coupling is left out, which can move the gradients at and beside Pt. In our tests it moved some heavy elements' by next to nothing, and Bi's in Bi₂Se₃ by over half.", "We haven't compared a gradient at Pt with measurement, so the known error doesn't cover it."], "caution": "Some of these results are doubtful; see the notes after them.", "values": {"sites": {"V": {"Vzz_1e21_V_per_m2": 1.47, "asymmetry": 0.79, "isotope": "51V", "quadrupole_coupling_size_MHz": 1.85, "highest_NQR_line_MHz": 0.37}, "Pd1": {"Vzz_1e21_V_per_m2": -5.02, "asymmetry": 0.06, "isotope": "105Pd", "quadrupole_coupling_size_MHz": 80.2, "highest_NQR_line_MHz": 24.0}, "Pd2": {"Vzz_1e21_V_per_m2": 4.18, "asymmetry": 0.21, "isotope": "105Pd", "quadrupole_coupling_size_MHz": 66.8, "highest_NQR_line_MHz": 19.9}, "Pt": {"Vzz_1e21_V_per_m2": -9.44, "asymmetry": 0.23, "Vzz_axis": "along c"}}}, "structure": {"cell": {"a": 3.86, "b": 11.736, "c": 11.686}, "sites": [["V", "4a", 0, 0, 0], ["Pd", "8i", 0, 0, 0.3363], ["Pd", "16m", 0, 0.1649, 0.1637], ["Pt", "8h", 0, 0.3412, 0]], "relaxed_in": "r²SCAN", "starting_structure": "a guess, made by putting other elements into another crystal's structure, and relaxing or resizing it with learned potentials"}, "ground_state": {"method": "r²SCAN", "program": "our DFT code", "energy_above_hull_meV_per_atom": 2, "magnetic_order": "none", "kind_of_order_is_decided_in_this_method": false}, "notes_on_the_results": {"notes": ["By Löwdin's projections in our DFT code, Pt's d orbitals hold 8.98 electrons, and dxy + dx²−y² − (dxz + dyz)/2 − dz² is −0.03, with z along the axis of Vzz. These counts move charge from anions to cations, so they compare only between sites with like neighbours, and to about 0.03 electron. A positive imbalance makes Vzz more positive, but uneven p orbitals, which aren't counted, often outweigh it.", "The gradient at Pd1, Pd2 and Pt is what is left of large parts that cancel. In our repeats of gradients over 0.3 × 10²¹ V/m² that passed our other checks, our DFT code's and VASP's sizes differed by over a quarter at 3 of 36 sites of Pd.", "At V, Pd1 and Pd2, a coarser mesh of k-points may change the gradient by up to a quarter, or by 0.04 × 10²¹ V/m² where it is small."]}, "run_times": {"this_property": ["Our DFT code, r²SCAN single point with electric field gradients (9 atoms, 3,000 k-points): 1.8 min on 4 vCPUs (Intel Xeon).", "Our DFT code, r²SCAN single point with electric field gradients on a coarser k-mesh as a check (9 atoms, 1,536 k-points): 81 s on 4 vCPUs (Intel Xeon).", "Our DFT code, r²SCAN single point (9 atoms, 648 k-points): 44 s on 4 vCPUs (AMD EPYC).", "Together these used 16 vCPU-minutes."]}}